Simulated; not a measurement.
{"formula": "ScNbS4", "space_group": "C2/m", "property": "relaxed structure and formation energy", "method": {"name": "r²SCAN+rVV10", "program": "dft", "known_error": "On layered crystals in our tests, it missed measured formation enthalpies by 0.08 eV per atom and volumes by 1.9% on average. Its competing phases and elements may have used any of our builds. Put on one zero, their energies agreed within 0.13 meV per atom in nine of ten, but about one magnetic run in fifty ended in another state."}, "notes": ["A learned potential took the relaxation's first steps, and DFT finished it. No distortion of lower symmetry was looked for, except any that an order of spins or orbitals brings, so the crystal may be unstable against one.", "The hull is built from a list of measured and predicted phases of these elements, in the same method. Most of those were relaxed by a learned potential and then loosely by DFT, which in a few left the potential's cell as it was.", "In our tests the cohesive energies of 22 transition metals missed by 0.4 eV per atom on average, and a compound carries its elements' errors in proportion.", "A label such as S1 counts that element's sites, in the structure's order.", "Our list of phases has no other structure of this formula, so none was compared."], "caution": "Some of these results are doubtful; see the notes after them.", "structure": {"cell": {"a": 13.067, "b": 3.547, "c": 6.202, "beta": 118.35}, "sites": [["Sc", "2a", 0, 0, 0], ["Nb", "2d", 0, 0.5, 0.5], ["S", "4i", 0.1253, 0, 0.7814], ["S", "4i", 0.3767, 0, 0.6943]], "relaxed_in": "r²SCAN+rVV10", "before_relaxation": {"source": "a calculated one from the Alexandria database", "space_group": "C2/m", "cell": {"a": 14.108, "b": 3.55, "c": 6.226, "beta": 116.1}, "sites": [["Sc", "2a", 0, 0, 0], ["Nb", "2d", 0, 0.5, 0.5], ["S", "4i", 0.115, 0, 0.7716], ["S", "4i", 0.3864, 0, 0.7048]]}}, "values": {"formation_energy_eV_per_atom": -1.478, "energy_above_hull_meV_per_atom": 78, "cohesive_energy_eV_per_atom": 5.36, "band_gap_eV": 0.0, "states_at_fermi_level_per_eV_per_atom": 0.04, "unenhanced_sommerfeld_coefficient_mJ_per_K2_per_mol_of_atoms": 0.1, "density_g_per_cm3": 3.49, "volume_Å3_per_atom": 21.08, "magnetic_order": "none", "dimensions_of_bonding": 2, "is_polar": false, "nearest_neighbours_Å": {"Nb–S": 2.43, "Sc–S": 2.54}, "neighbours": {"Sc": "6 S (4 at 2.54 and 2 at 2.57 Å) [ScS₆ octahedron, angles 87 to 93°]", "Nb": "6 S (2 at 2.43 and 4 at 2.48 Å) [NbS₆ octahedron]", "S1": "2 Nb at 2.48 Å and 1 Sc at 2.57 Å", "S2": "1 Nb at 2.43 Å and 2 Sc at 2.54 Å"}, "shortest_distances_of_other_pairs_Å": {"Sc–Sc": 3.55, "Nb–Nb": 3.55, "Sc–Nb": 3.57}, "lowest_mixture_of_other_formulas": [{"formula": "NbS3", "space_group": "P2_1/m", "share_of_atoms": 0.424, "formation_energy_eV_per_atom": -0.973, "structure_is_from": "the Materials Project"}, {"formula": "Sc2S3", "space_group": "Fddd", "share_of_atoms": 0.379, "formation_energy_eV_per_atom": -2.215, "structure_is_from": "the Materials Project"}, {"formula": "ScNb4S8", "space_group": "P6_3/mmc", "share_of_atoms": 0.197, "formation_energy_eV_per_atom": -1.546, "structure_is_by_analogy": true}], "energy_above_that_mixture_meV_per_atom": 78}, "notes_on_the_results": {"notes": ["The states at the Fermi level are averaged over about 0.1 eV. Its bands overlap so little that this average may be what gives it most of them, so they and the Sommerfeld coefficient are only rough.", "Through its 6 S, Sc shares edges with 2 Sc and 4 Nb. Through its 6 S, Nb shares edges with 4 Sc and 2 Nb.", "The strongest bonds, judged by their lengths, form layers, and the shortest contact between those is S–S at 3.51 Å.", "The formation energy is relative to hcp Sc (ferromagnetic in r²SCAN+rVV10, unlike the real metal; the moments lower that metal by about 40 meV per Sc atom), bcc Nb and orthorhombic S₈.", "No lower state came from starting with parallel spins.", "Any gap is under 0.05 eV, as the valence and conduction bands touch or nearly do.", "Its bands, in r²SCAN+rVV10, touch or overlap only slightly, and that functional can close a real gap."]}, "run_times": {"relaxation_and_ground_state": ["The learned potential PET-MAD, first guess at the structure, which DFT may not use (6 atoms): 22 s on 4 vCPUs (AMD EPYC).", "r²SCAN+rVV10 single point, 4 runs (6 atoms): from 7 s (240 k-points, light settings) to 14 s (240 k-points, spin-polarised, light settings) on 4 vCPUs (AMD EPYC), summing to 41 s.", "r²SCAN+rVV10 relaxation, 3 runs (6 atoms): from 8 s (135 k-points, 7 steps) to 15 s (768 k-points, 5 steps) on 16 vCPUs (AMD EPYC), summing to 33 s.", "r²SCAN+rVV10 single point with band energies, 2 runs (6 atoms, 384 k-points): 9 s (bands at 483 k-points) and 19 s (bands at 1,711 k-points) on 16 vCPUs (AMD EPYC).", "r²SCAN+rVV10 single point with band energies, 2 runs (6 atoms, 384 k-points): 12 s (bands at 11 k-points) and 14 s (bands at 13 k-points) on 4 vCPUs (AMD EPYC).", "Together these used 22 vCPU-minutes."]}}